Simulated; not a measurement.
{"formula": "YAl7N8", "space_group": "Cm", "property": "Pockels effect", "method": {"name": "r²SCAN perturbation theory for χ⁽²⁾, the Raman tensors, the Born charges and the vibrations at Γ, in a clamped cell at 0 K and at low optical frequency", "program": "The DFT code for χ⁽²⁾, the Raman tensors and the refractive indices for the vibrations, the Born charges and the clamped permittivity for the crystal's structure, with our own scripts for combining those by Veithen, Gonze and Ghosez's formula", "known_error": "In our tests on ten bulk crystals with gaps over 1.5 eV in r²SCAN, a main entry was typically 16% from the measured one and 0.6 to 1.3 times it, but three or four times off against films of AlN and GaN, and other entries were rougher."}, "notes": ["r is in Voigt's notation, with x along a, y along b and z normal to both. Symmetry gives the entries that aren't listed, and all change sign in the inverted crystal.", "Each largest value is over all polarisations of the light and directions of the field. The field's sense, which isn't given, is the one that makes r positive, and its parts' signs follow that.", "A field E changes the refractive index n by −n³rE/2.", "The electrons' and the ions' parts are given for the six largest entries only.", "The remaining notes are on the crystal's structure and ground state.", "The gap in r²SCAN is typically 20 to 30% too narrow, by our tests."], "structure": {"cell": {"a": 10.182, "b": 6.377, "c": 7.505, "beta": 132.21}, "sites": [["Y", "2a", 0, 0, 0], ["Al", "2a", 0.0957, 0, 0.6747], ["Al", "2a", 0.5066, 0, 0.017], ["Al", "2a", 0.5782, 0, 0.6701], ["Al", "4b", 0.2526, 0.2555, 0.5069], ["Al", "4b", 0.3453, 0.2474, 0.1841], ["N", "2a", 0.219, 0, 0.0078], ["N", "2a", 0.285, 0, 0.6752], ["N", "2a", 0.7011, 0, 0.0124], ["N", "2a", 0.7467, 0, 0.6391], ["N", "4b", 0.0348, 0.2706, 0.1953], ["N", "4b", 0.4445, 0.2547, 0.5126]], "relaxed_in": "r²SCAN", "starting_structure": "an ordered model of a disordered alloy, made by putting other elements into a structure from the Materials Project or the Crystallography Open Database and relaxing it with the learned potential PET-OMat"}, "values": {"largest_r_pm_per_V": 1.21, "largest_n3r_pm_per_V": 12.4, "largest_n3r_over_the_permittivity_along_the_field_pm_per_V": 1.22, "of_the_largest_r": {"light_polarised": "at θ = 82° from z and φ = 0° from x", "field": "at θ = 81° from z and φ = 0° from x", "electrons_part_pm_per_V": 0.05, "ions_part_pm_per_V": 1.16, "clamped_permittivity_along_the_field": 10.2, "vibrations_that_give_most": [{"frequency_cm-1": 607, "part_pm_per_V": 0.29, "kinetic_energy": "66% on N and 34% on Al"}, {"frequency_cm-1": 559, "part_pm_per_V": 0.26, "kinetic_energy": "59% on Al and 39% on N"}, {"frequency_cm-1": 495, "part_pm_per_V": 0.21, "kinetic_energy": "63% on Al and 37% on N"}]}, "r_pm_per_V": {"r11": 1.18, "r23": -1.04, "r42": -1.03, "r33": 0.9, "r21": -0.18, "r13": 0.17, "r51": 0.16, "r31": -0.06, "r62": -0.03, "r53": 0.0}, "electrons_parts_pm_per_V": {"r11": -0.01, "r23": -0.73, "r42": -0.73, "r33": 0.54, "r21": 0.42, "r13": 0.09}, "ions_parts_pm_per_V": {"r11": 1.19, "r23": -0.31, "r42": -0.31, "r33": 0.35, "r21": -0.6, "r13": 0.08}, "refractive_indices_for_light_polarised": {"at θ = 2° from z and φ = 0° from x": 2.148, "along b": 2.151, "at θ = 88° from z and φ = 180° from x": 2.173}}, "ground_state": {"method": "r²SCAN", "program": "dft", "energy_above_hull_meV_per_atom": 152, "magnetic_order": "none"}, "notes_on_the_results": {"notes": ["The electrons' response keeps r²SCAN's own gap, which is about 3.8 eV on its k-mesh, though a mesh can miss the band edges. The cell is clamped, as above its acoustic resonances, so the part that a piezoelectric strain adds is left out.", "The product n³r is largest for about the same light and field as r.", "The ratio of n³r to the clamped permittivity along the field is largest for about the same light and field as r.", "The structure was relaxed with older ones. The vibrations and the Born charges have the older ones too."]}, "run_times": {"this_property": ["r²SCAN DFPT Γ-point phonons, permittivity and Born charges with their ground state (16 atoms, 45 k-points, 45-point k-mesh for the density and further k-points of its own for the field's response): 26 s on 16 vCPUs (AMD EPYC).", "r²SCAN DFPT Raman tensors and χ⁽²⁾ with their ground state (16 atoms, 18 k-points, further k-points of its own for the field's response): 5.4 min on 16 vCPUs (Intel Xeon).", "Together these used 94 vCPU-minutes."]}}